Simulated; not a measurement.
{"formula": "Cu2HfTe2S", "space_group": "C2/m", "property": "point defect", "of": {"defect": "S on Te's site", "site": ["Te", "4i", 0.0689, 0, 0.7899]}, "method": {"name": "HSE06 supercell at one k-point, with the atoms held where r²SCAN left them after a search in PBEsol, and corrected for its size", "program": "VASP 6.6.1, with our DFT code for the band gap and the permittivities, and pydefect 0.10.1 for the correction", "known_error": "This sort of defect wasn't checked systematically, but donors' levels deeper than 0.1 eV were 0.3 eV from measured ones on average, and anion vacancies' 0.5 eV; those tests had no host whose gap r²SCAN closes."}, "notes": ["An electron that might trap itself beside it wasn't sought. Only the nearest neighbours are listed, so longer bonds may be left out.", "The remaining notes are on the crystal's structure and ground state.", "r²SCAN puts Cu's and Ag's filled d levels too high, so such a compound's gap is typically 0.6 to 1.1 eV too narrow, and can close."], "caution": "Some of these results are doubtful; see the notes after them.", "values": {"host_band_gap_eV": 0.4, "stable_charges": [0], "transition_levels": []}, "structure": {"cell": {"a": 20.422, "b": 3.977, "c": 7.238, "beta": 103.85}, "sites": [["Cu", "4i", 0.0536, 0, 0.1445], ["Cu", "4i", 0.2872, 0, 0.5806], ["Hf", "4i", 0.3565, 0, 0.9692], ["Te", "4i", 0.0689, 0, 0.7899], ["Te", "4i", 0.2511, 0, 0.2164], ["S", "4i", 0.403, 0, 0.6972]], "relaxed_in": "r²SCAN", "starting_structure": "a calculated one from the Open Quantum Materials Database"}, "ground_state": {"method": "r²SCAN", "program": "our DFT code", "energy_above_hull_meV_per_atom": 53, "magnetic_order": "none"}, "notes_on_the_results": {"notes": ["Charges from +2 to −2 were calculated, in a supercell of 48 atoms whose images lie 10.8 Å apart. There, at one mean-value k-point, away from Γ, VASP relaxed 16 defect structures with PBEsol, and then, with r²SCAN, the best at each charge that the defect held. A relaxation stops, often at its first step in the second functional, once it is predicted to gain under 4 meV more in the first or 8 meV in the second, and that gain is counted. One that runs out of steps may have up to 50 meV left. The size correction (after Kumagai and Oba) uses a static permittivity of 10 to 26 by axis, from our DFT code's perturbation theory with r²SCAN. That functional gives this crystal a direct gap of only 0.38 eV, so the permittivity is a rough one, from a coarse k-mesh that avoids the points of high symmetry. Of two sites it is on the one that is lowest at a charge of 0, by 0.64 eV in PBEsol. Its other charges were started only there, and on another site its levels may differ.", "VASP then ran HSE06 on one of the defect's structures and on the perfect cell, with the atoms held. Those are the states that were stable in r²SCAN or might become so, and the hybrid hasn't tested any other charge. The valence-band top is the perfect cell's highest level, moved by r²SCAN's step from its k-point to the true top, and the gap of 0.4 eV is HSE06's by our DFT code. Spin–orbit coupling is left out, and may narrow that gap by up to a few tenths of an eV.", "The defect is neutral at every Fermi level, with no level found in the gap. No positive state was found to be stable in the gap. No negative state was found to be stable in the gap.", "Counting from the valence-band top, the study from r²SCAN's energies, in the same gap, has no level in the gap.", "At a charge of 0, it has 2 Cu at 2.32 to 2.51 Å and 2 Hf at 2.49 Å, where Te had 2 Cu at 2.66 Å and 2 Hf at 2.84 Å, and lies 0.5 Å off the site."]}, "run_times": {"this_property": ["Our DFT code, r²SCAN single point, 2 runs (12 atoms): 11 s (36 k-points) and 32 s (150 k-points) on 4 vCPUs (Intel Xeon).", "Our DFT code, r²SCAN single point with band energies, 2 runs (12 atoms, 96 k-points): 9 s (bands at 31 k-points) and 17 s (bands at 138 k-points) on 16 vCPUs (Intel Xeon).", "Our DFT code, r²SCAN single point with band energies, 4 runs (12 atoms): from 24 s (96 k-points, bands at 13 k-points) to 30 s (96 k-points, bands at 26 k-points) on 4 vCPUs (Intel Xeon), summing to 1.8 min.", "Our DFT code, HSE06 single point with band energies, 3 runs (12 atoms, 80 k-points): from 5.5 min (bands at 2 k-points) to 8.9 min (bands at 10 k-points) on 16 vCPUs (Intel Xeon), summing to 21 min.", "Our DFT code, HSE06 single point (12 atoms, 80 k-points): 3.6 min on 16 vCPUs (Intel Xeon).", "Our DFT code, r²SCAN DFPT permittivity and Born charges with their ground state (12 atoms, 36 k-points): 6.4 min on 16 vCPUs (Intel Xeon).", "Our DFT code, r²SCAN DFPT Γ-point phonons with their ground state (12 atoms, 36 k-points): 25 min on 16 vCPUs (Intel Xeon).", "pydefect, finite-size charge corrections, 12 runs: 2 to 3 s each on 4 vCPUs (AMD EPYC), summing to 34 s.", "Its runs, timed or not, include those on the perfect crystal, and the semilocal search for the defect's structures."]}}